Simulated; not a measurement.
{"about": "The threshold displacement energy is the least kinetic energy that one atom of a crystal has to be given for a defect to be left behind. It decides which ions and electrons damage the crystal in plasma etching, ion implantation and electron microscopy, and it depends strongly on the direction of the kick.", "case": "P, bonded to 4 In, in InP (zinc blende structure), kicked in one direction (random direction 6, along [0.17 −1 0.01], 48° from pointing at a bonded neighbour)", "series": ["Displacing P, bonded to 4 In, in InP (zinc blende structure), as the kick's direction (indexed in cubic axes) changes", "Displacing an atom X, bonded to 4 A, in crystals AX of the zinc blende structure, with the kick's direction fixed (random direction 6, along [0.17 −1 0.01], 48° from pointing at a bonded neighbour), as the crystal changes"], "method": "Born–Oppenheimer molecular dynamics in r²SCAN, in VASP (plane waves to 300 eV, the PAW files In_d_GW, P, one mean-value k-point, no spin, and Gaussian smearing of 0.1 eV), in a cell of 144 atoms at the lattice constants of r²SCAN. One atom of the relaxed crystal is given the kick, and our own velocity Verlet integrator moves the atoms on VASP's forces. Friction on the half of the atoms that lie farthest from the kick stands in for the rest of the crystal. A trajectory ends once every atom is back on a site of its own element, though not necessarily its first one, or once the damage has stopped changing. What is left is then relaxed, and counts as damage if an atom is still out of place and the cell lies over 0.5 eV above the perfect one. The kick is raised in strides of 20%, or more while no atom gets far, and the first stride that leaves damage is halved. Where an atom first went over 1.8 bonds and came back, at under two thirds of the threshold, the kicks 9.5% on either side are tried too. In this direction the damage was watched three times as long as in others, since that of one kick had healed, or seemed to change, after the usual time.", "limits": "The nuclei are classical and start at rest, with no thermal or zero-point motion, which would blur the threshold. The electrons stay in their lowest state without spin, so excited states and doping play no part. The cell as a whole is neutral, though a vacancy and an interstitial in it can take opposite charges. Damage counts as lasting if it's still there at the end, however small the barrier to its healing, so much of it may not survive at room temperature. A stronger kick doesn't always leave more damage, and a narrow window of damage can be missed between the kicks that were tried, or below them.", "tests_of_the_method": "The cell's size, the friction and the rules for ending a trajectory were tested without DFT, on 180 thresholds in eight classical models of Si, diamond, SiC, GaN, CdTe, quartz and MgO, against longer runs in cells of about 4,000 atoms with no friction, and with the damage relaxed in both. Of the thresholds for any damage, 60% were the same and 86% within 20%, but 8% differed by over a factor of 1.5, and those for a vacancy and an interstitial did about as well. In the same models a search in steps of 9.5% found a lower window of damage in a tenth of the cases, a median 30% lower. The PAW files' errors at short range are from two free atoms' energy in r²SCAN, in VASP at 400 eV, less that with all electrons, in PySCF. Of 24 relaxed vacancy–interstitial pairs that were drawn at random (in Al2O3, AlN, GaAs, Ge, MgO, Si3N4, SiC, SiGe, SiO2), and run for 0.5 ps at about 250 K, 24 lasted. ", "lab_check": "In tetrahedral semiconductors this method passed its check against measurements. It sets r²SCAN's least threshold for a vacancy and an interstitial, over 10 to 16 directions, against one study's least threshold for each atom, as measured by irradiation with electrons: Si in Si, 10.4 against 12.9 eV (−19%, Loferski and Rappaport, Phys. Rev. 111, 432 (1958)); Ge in Ge, 9.52 against 14.5 eV (−34%, Loferski and Rappaport, Phys. Rev. 111, 432 (1958)); C in diamond, 31.1 against 35 eV (−11%, Phys. Rev. B 14, 3690 (1976)); C in SiC (3C), 18 against 21 eV (−14%, Limoge, C. R. Physique 9, 370 (2008)); As in GaAs, 10.4 against 10 eV (+4%, Barry et al., IEEE Trans. Nucl. Sci. 37, 1726 (1990)); P in InP, 10.4 against 8 eV (+30%, Massarani and Bourgoin, Phys. Rev. B 34, 2470 (1986)); Ga in GaN, 23.7 against 19 eV (+25%, IEEE Trans. Nucl. Sci. (2002)). The median error is 19%, against a pass mark of 25%. Of the 13 pairs whose measured values differ by a factor of 1.5 or more, 11 are in the right order, against a mark of 80%, and the error in their log ratios is 32% of those ratios' size, against a mark of 50%. Our rule for an empty site was changed after InP's first results had been seen. That is 7 of the 14 atoms that were planned, and the rest were left out for their cost and their little use in chips. Indium in InP wasn't among them, as its two measurements disagree (3 to 4 eV, and 6.7), but our 10.4 eV is at least 55% over both, and with 6.7 the pairs' order would just miss its mark. Our damage may be among any element and has to last only a picosecond or less, whereas a measurement is put down to one element, and sees only defects that last far longer.", "crystal_in_r²SCAN": {"name": "InP (zinc blende structure)", "axes_in_which_directions_are_indexed_Å": {"a": [5.902, 0.0, 0.0], "b": [0.0, 5.902, 0.0], "c": [0.0, 0.0, 5.902]}, "volume_per_atom_Å³": 25.7, "masses_Da": {"In": 114.82, "P": 30.97}, "shortest_distance_between_the_supercell's_images_Å": 17.2, "the_struck_atom's_bonds_Å": {"In": [2.56, 2.56, 2.56, 2.56]}, "the_struck_atom's_Bader_charge": -0.93, "mean_Bader_charges": {"In": 0.93, "P": -0.93}}, "direction": {"name": "random direction 6, along [0.17 −1 0.01], 48° from pointing at a bonded neighbour", "unit_vector": [0.166, -0.986, 0.014], "atoms_near_its_line": [{"element": "In", "ahead_Å": 1.19, "aside_Å": 2.26}, {"element": "In", "ahead_Å": 1.72, "aside_Å": 1.89}, {"element": "P", "ahead_Å": 3.4, "aside_Å": 2.42}, {"element": "In", "ahead_Å": 4.59, "aside_Å": 1.7}]}, "threshold_displacement_energy_in_r²SCAN": {"for_any_lasting_damage": {"eV": 16.4, "between_eV": [15.7, 17.2]}, "for_a_vacancy_and_an_interstitial": {"eV": 16.4, "between_eV": [15.7, 17.2]}, "about": "Each is the middle of the two kicks that it lies between. The second needs an empty site: one that is left over when as many sites as possible are each given an atom of their own, within 0.8 of their shortest bond, or 0.65 for an atom of another element that has a nearer site. The second is usually sought up to three times the first, or 153 eV. The first also counts switched bonds and swapped atoms, if they cost over 0.5 eV. Either counts damage among any of the crystal's elements, and not only the struck one."}, "kicks_tried_in_r²SCAN": [{"kick_eV": 6.91, "outcome": "no damage: the crystal healed", "farthest_move_of_the_struck_atom_Å": 1.78, "most_kinetic_energy_of_another_atom_eV": 0.8, "fs": 312, "steps": 88, "drift_in_energy_as_percent_of_the_kick": 1.6}, {"kick_eV": 8.29, "outcome": "no damage: the crystal healed", "farthest_move_of_the_struck_atom_Å": 2.32, "most_kinetic_energy_of_another_atom_eV": 0.9, "fs": 288, "steps": 86, "drift_in_energy_as_percent_of_the_kick": 1.3}, {"kick_eV": 9.95, "outcome": "no damage: the crystal healed", "farthest_move_of_the_struck_atom_Å": 2.85, "most_kinetic_energy_of_another_atom_eV": 0.8, "fs": 341, "steps": 93, "drift_in_energy_as_percent_of_the_kick": 2.0}, {"kick_eV": 11.9, "outcome": "no damage: the crystal healed", "farthest_move_of_the_struck_atom_Å": 3.2, "most_kinetic_energy_of_another_atom_eV": 1.0, "fs": 513, "steps": 130, "drift_in_energy_as_percent_of_the_kick": 3.0}, {"kick_eV": 14.3, "outcome": "no damage: the crystal healed", "farthest_move_of_the_struck_atom_Å": 4.67, "most_kinetic_energy_of_another_atom_eV": 1.7, "fs": 461, "steps": 134, "drift_in_energy_as_percent_of_the_kick": 0.2}, {"kick_eV": 15.7, "outcome": "no damage: the crystal healed, after 2 P atoms had changed places", "farthest_move_of_the_struck_atom_Å": 6.09, "most_kinetic_energy_of_another_atom_eV": 2.9, "fs": 1479, "steps": 332, "drift_in_energy_as_percent_of_the_kick": -2.0}, {"kick_eV": 17.2, "outcome": "damage (empty sites: 1 P; atoms between sites or sharing one: 2 P)", "farthest_move_of_the_struck_atom_Å": 8.33, "most_kinetic_energy_of_another_atom_eV": 1.9, "stored_energy_eV": 6.15, "fs": 2503, "steps": 520, "drift_in_energy_as_percent_of_the_kick": -4.4}], "course_of_the_weakest_damaging_kick_in_r²SCAN": {"kick_eV": 17.2, "columns": ["fs", "the struck atom's distance from its site, Å", "its kinetic energy, eV", "the cell's potential energy, eV"], "rows": [[4.38, 0.45, 16.2, 1.0], [5.5, 0.56, 15.67, 1.53], [7.8, 0.78, 14.37, 2.81], [11.46, 1.12, 12.26, 4.83], [18.18, 1.67, 10.32, 6.26], [26.69, 2.33, 9.82, 6.25], [38.95, 3.21, 6.24, 9.78], [57.42, 3.98, 5.14, 8.91], [87.44, 5.03, 3.04, 10.27], [129.74, 6.07, 0.48, 12.65], [195.65, 6.62, 0.23, 13.09], [292.07, 6.84, 0.32, 11.32], [436.79, 8.33, 0.35, 10.7], [650.71, 8.02, 0.15, 10.18], [979.41, 7.72, 0.01, 9.21], [1464.65, 7.62, 0.05, 8.38], [2195.11, 7.67, 0.01, 7.3]], "highest_potential_energy": {"eV": 13.72, "as_percent_of_the_kick": 80, "fs": 145.0, "the_struck_atom's_distance_from_its_site_Å": 6.17}, "most_kinetic_energy_of_another_atom": {"element": "In", "eV": 1.89, "fs": 57.4}, "closest_approaches_Å": {"In–In": 2.75, "In–P": 1.93, "P–P": 1.98}, "error_of_the_PAW_files_for_two_free_atoms_that_close_as_percent_of_the_kick": {"In–P": -0.3, "P–P": -0.2}}, "what_it_leaves_in_r²SCAN": {"kick_eV": 17.2, "the_struck_atom_ends": "sharing a site of P with an atom of P, 7.6 Å from its start", "empty_sites": [{"element": "P", "from_the_struck_atom's_site_Å": 0.0}], "atoms_out_of_place": 2, "those_atoms": [{"atom": "the struck P (number 1)", "moved_Å": 7.63, "nearest_site": "P", "from_that_site_Å": 1.19, "from_the_nearest_empty_site_or_its_periodic_image_Å": 7.63, "shares_that_site_with_number": 93, "neighbours_Å": [["P", 2.17], ["In", 2.45], ["In", 2.49], ["In", 3.03]]}, {"atom": "another P (number 93)", "moved_Å": 1.21, "nearest_site": "P", "from_that_site_Å": 1.21, "from_the_nearest_empty_site_or_its_periodic_image_Å": 7.42, "shares_that_site_with_number": 1, "neighbours_Å": [["P", 2.17], ["In", 2.45], ["In", 2.49], ["In", 3.02]]}], "atoms_that_took_a_like_atom's_site": 0, "stored_energy_eV": 6.15, "stored_as_percent_of_the_kick": 36}, "energies_by_method": {"about": "Single points in VASP, without spin, on the r²SCAN structures from the kick of 17.2 eV, each less the perfect cell's energy in the same method. They show how far the methods agree on the energies behind the threshold, and aren't thresholds themselves.", "potential_energy_of_its_highest_frame": {"r²SCAN": {"eV": 13.72}, "PBEsol": {"eV": 12.3, "percent_over_r²SCAN": -10.4}, "RPBE": {"eV": 12.9, "percent_over_r²SCAN": -6.0}, "HSE06": {"eV": 13.97, "percent_over_r²SCAN": 1.8}, "with_other_settings": {"r²SCAN on four k-points": {"eV": 13.65, "percent_over_r²SCAN": -0.5}}, "the_methods_agree_on_its_sign": true}, "energy_stored_in_the_relaxed_damage": {"r²SCAN": {"eV": 6.15}, "PBEsol": {"eV": 5.45, "percent_over_r²SCAN": -11.4}, "RPBE": {"eV": 5.66, "percent_over_r²SCAN": -8.0}, "HSE06": {"eV": 6.21, "percent_over_r²SCAN": 0.9}, "with_other_settings": {"r²SCAN on four k-points": {"eV": 6.07, "percent_over_r²SCAN": -1.3}}, "the_methods_agree_on_its_sign": true}, "spin": "In r²SCAN, a start from parallel moments on the atoms around the damage finds no lower state with spin."}, "projectiles_from_r²SCAN's_threshold_for_any_damage": {"about": "The least energy with which each could hand a free atom of this element 16.4 eV, in one head-on collision. These aren't a real ion's thresholds: it loses energy on its way in and pushes on several atoms at once, but in a compound can hand on more by way of another element's atom.", "ions_eV": {"H": 134.0, "He": 40.5, "B": 21.4, "F": 17.4, "Ar": 16.7, "As": 19.8, "Xe": 26.5}, "electron_keV": 194.0}, "doubts": ["Some of these results are doubtful; see the notes after them."], "structures": {"about": "Lengths are in Å, positions are Cartesian, and atoms are counted from 0.", "primitive_cell": {"symbols": ["In", "P"], "cell": [[0.0, 2.951, 2.951], [2.951, 0.0, 2.951], [2.951, 2.951, 0.0]], "positions": [[5.9021, 2.951, 2.951], [1.4755, 1.4755, 1.4755]]}, "struck_atom_of_the_primitive_cell": 1, "supercell_in_primitive_vectors": [[-5, 2, 2], [-2, 5, -1], [2, 1, -5]], "struck_atom_of_the_supercell": {"number": 1, "starts_at": [16.231, -10.329, -1.476]}, "supercell_after_the_kick_of_17.2_eV": {"symbols": ["In", "P", "In", "P", "In", "P", "In", "P", "In", "P", "In", "P", "In", "P", "In", "P", "In", "P", "In", "P", "In", "P", "In", "P", "In", "P", "In", "P", "In", "P", "In", "P", "In", "P", "In", "P", "In", "P", "In", "P", "In", "P", "In", "P", "In", "P", "In", "P", "In", "P", "In", "P", "In", "P", "In", "P", "In", "P", "In", "P", "In", "P", "In", "P", "In", "P", "In", "P", "In", "P", "In", "P", "In", "P", "In", "P", "In", "P", "In", "P", "In", "P", "In", "P", "In", "P", "In", "P", "In", "P", "In", "P", "In", "P", "In", "P", "In", "P", "In", "P", "In", "P", "In", "P", "In", "P", "In", "P", "In", "P", "In", "P", "In", "P", "In", "P", "In", "P", "In", "P", "In", "P", "In", "P", "In", "P", "In", "P", "In", "P", "In", "P", "In", "P", "In", "P", "In", "P", "In", "P", "In", "P", "In", "P"], "cell": [[11.8041, -8.8531, -8.8531], [11.8041, -8.8531, 8.8531], [-11.8041, -8.8531, 8.8531]], "positions": [[20.53, -8.9, -0.11], [12.77, -16.81, -3.52], [20.61, -11.77, 2.89], [16.23, -13.24, 1.43], [20.69, -14.74, 5.87], [16.23, -16.21, 4.4], [23.62, -11.7, 5.86], [19.19, -13.27, 4.4], [20.65, -17.71, 8.83], [16.24, -19.16, 7.36], [14.74, -5.86, -2.92], [10.37, -7.39, -4.43], [14.59, -8.7, 0.19], [10.32, -10.34, -1.48], [17.72, -5.87, -0.01], [13.26, -7.38, -1.49], [14.79, -11.82, 2.97], [10.32, -13.27, 1.49], [17.74, -8.88, 2.94], [13.27, -10.35, 1.52], [14.76, -14.75, 5.9], [10.33, -16.24, 4.44], [17.74, -11.8, 5.89], [13.28, -13.28, 4.43], [20.71, -8.82, 5.89], [16.25, -10.32, 4.43], [14.77, -17.69, 8.85], [10.32, -19.2, 7.36], [17.76, -14.75, 8.78], [13.28, -16.22, 7.38], [20.67, -11.8, 8.84], [16.25, -13.26, 7.35], [14.76, -20.64, 11.83], [10.32, -22.12, 10.32], [11.78, -5.87, 0.0], [7.42, -7.38, -1.53], [8.84, -11.8, 2.96], [4.41, -13.28, 1.5], [11.77, -8.83, 2.97], [7.38, -10.34, 1.47], [14.75, -5.9, 2.99], [10.32, -7.38, 1.46], [8.83, -14.77, 5.89], [4.32, -16.25, 4.44], [11.79, -11.8, 5.89], [7.36, -13.27, 4.44], [14.77, -8.84, 5.89], [10.31, -10.32, 4.43], [17.72, -5.91, 5.91], [13.27, -7.38, 4.43], [11.8, -14.75, 8.85], [7.26, -16.26, 7.31], [14.76, -11.73, 8.75], [10.31, -13.28, 7.36], [17.72, -8.86, 8.85], [13.25, -10.27, 7.33], [11.72, -17.72, 11.49], [7.25, -19.23, 10.2], [14.9, -14.65, 11.63], [10.15, -16.23, 10.14], [5.92, -8.86, 2.95], [1.52, -10.39, 1.4], [8.85, -5.9, 2.94], [4.53, -7.38, 1.41], [11.8, -2.95, 2.98], [7.39, -4.43, 1.45], [5.92, -11.78, 5.92], [1.46, -13.26, 4.44], [8.85, -8.85, 5.93], [4.44, -10.31, 4.45], [11.79, -5.92, 5.91], [7.4, -7.39, 4.42], [8.89, -11.81, 8.89], [4.42, -13.26, 7.4], [11.77, -8.86, 8.87], [7.4, -10.33, 7.41], [14.76, -5.91, 8.86], [10.3, -7.36, 7.4], [8.9, -14.78, 11.81], [4.46, -16.22, 10.34], [11.9, -11.9, 11.88], [7.4, -13.29, 10.34], [14.71, -8.89, 11.78], [10.39, -10.38, 10.4], [11.75, -14.7, 15.05], [7.39, -16.23, 13.27], [5.89, -2.98, 2.92], [1.52, -4.33, 1.35], [8.85, 0.0, 2.97], [4.42, -1.47, 1.46], [3.08, -8.92, 6.1], [-1.48, -10.27, 4.31], [5.93, -5.91, 5.89], [0.97, -6.78, 3.51], [8.85, -2.98, 5.91], [4.45, -4.41, 4.46], [2.94, -11.85, 8.95], [-1.45, -13.24, 7.33], [5.95, -8.86, 8.91], [1.49, -10.41, 7.5], [8.82, -5.87, 8.87], [4.52, -7.35, 7.46], [11.81, -2.99, 8.81], [7.33, -4.39, 7.38], [5.92, -11.81, 11.81], [1.46, -13.33, 10.38], [8.89, -8.87, 11.82], [4.44, -10.34, 10.35], [11.8, -5.88, 11.79], [7.42, -7.38, 10.37], [8.85, -11.82, 14.75], [4.45, -13.29, 13.28], [11.82, -8.9, 14.74], [7.39, -10.33, 13.28], [8.73, -14.74, 17.83], [4.44, -16.23, 16.23], [5.85, 2.95, 3.01], [1.46, 1.48, 1.47], [3.22, -2.81, 6.1], [-1.44, -4.47, 4.5], [5.88, -0.01, 5.78], [1.59, -1.53, 4.52], [-0.02, -8.86, 8.86], [-4.39, -10.31, 7.36], [2.94, -5.91, 8.87], [-1.63, -7.35, 7.56], [5.66, -2.85, 8.6], [1.58, -4.31, 7.42], [2.95, -8.85, 11.8], [-1.49, -10.34, 10.36], [5.91, -5.87, 11.78], [1.46, -7.39, 10.33], [2.96, -11.8, 14.75], [-1.48, -13.3, 13.28], [5.9, -8.84, 14.72], [1.48, -10.33, 13.28], [5.88, -11.8, 17.7], [1.49, -13.3, 16.21], [-0.01, -2.95, 8.86], [-4.45, -4.41, 7.4], [0.0, -5.9, 11.8], [-4.51, -7.39, 10.42], [0.01, -8.86, 14.77], [-4.44, -10.37, 13.27]]}}, "notes_on_the_results": {"doubts": ["At 17.2 eV the total energy drifted by -0.8 eV, or 4% of the kick."]}, "run_times": ["r²SCAN relaxation of the crystal's own cell in VASP (2 atoms): 157 s on 16 vCPUs (AMD EPYC).", "r²SCAN relaxation in VASP (144 atoms): 1,391 s on 32 vCPUs (AMD EPYC).", "a leg of a r²SCAN trajectory in VASP, 29 runs (144 atoms): 602 to 7,444 s each on 32 vCPUs (AMD EPYC, Intel Xeon).", "r²SCAN relaxation after a trajectory, in VASP (144 atoms): 1,645 s on 32 vCPUs (AMD EPYC).", "single points in VASP (r²SCAN, PBEsol, RPBE), 3 runs (144 atoms): 318 to 1,194 s each on 32 vCPUs (AMD EPYC).", "single point in VASP (r²SCAN), 4 runs (144 atoms): 450 to 2,100 s each on 32 vCPUs (AMD EPYC).", "single points in VASP (r²SCAN, HSE06), 3 runs (144 atoms): 7,273 to 11,129 s each on 32 vCPUs (AMD EPYC).", "r²SCAN single point in VASP, with Bader's charges by critic2 (144 atoms): 715 s on 32 vCPUs (AMD EPYC)."]}